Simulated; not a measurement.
{"title": "Si dissolved in W₂C", "series": ["Guests in W₂C, between the sites", "Guests in W₂C, on the C site", "Guests in W₂C, on the W site", "Si in conducting carbides, between the sites", "Si in conducting carbides, on a metal's site", "Si in conducting carbides, on a non-metal's site"], "method": "Plane-wave PAW DFT in our DFT code, in a neutral periodic cell of the ideal crystal, of fixed size, at 0 K, with no zero-point energy or spin–orbit coupling. The learned potential PET-OMat-S 1.0 proposed starting structures, and gives none of the values. r²SCAN relaxed them with quicker settings: a 2×2×2 k-mesh, a smearing of 0.2 eV, coarser grids, larger cores for a host's late metals, and plane waves that fade out around 390 eV. r²SCAN's energies are single points at those structures, on a 6×6×6 mesh (interpolated from a coarser one) with that cutoff at 390 eV and a search for lower electronic and magnetic states, and are extrapolated from a smearing of 0.1 eV to none. PBEsol, RPBE and optB86b-vdW gave single points on the coarse mesh, with spin only where r²SCAN has moments and with those structures stretched to each one's own lattice, and take r²SCAN's correction for the mesh. As a second code, VASP repeated r²SCAN's single points on the coarse mesh, at 600 eV and with its own PAW datasets, and takes the same correction. It's left out where its run seems to have lost the guest's moment, or didn't converge.", "definitions": "A solution energy is that of putting one guest atom in the crystal, and is positive where that costs energy. The guest comes from diamond-cubic Si. A removed host atom goes to a reservoir at either of two limits. Each is where the host meets that pure element (body-centred cubic W; diamond) or, if that comes first, where the other element's vacancies cost nothing. Each method has its own limits, which are named as in r²SCAN. These are outer bounds, which ignore antisites, the host's other compounds and any that the guest would form. A relaxation volume is by how much the defect would swell the crystal at a fixed shape (which the bulk modulus also assumes), from the cell's pressure. The strain energy is roughly what that swelling would take off the solution energy, and hasn't been taken off. A route's highest saddle includes the making of any vacancy, and so is its activation energy in equilibrium, along its easiest direction. Routes and sites that aren't listed aren't compared, and may be lower.", "known_errors": "These solution energies haven't been checked against measurements. Interstitials' barriers in compounds haven't been checked against measurements. In compounds, activation energies were on average 51% off the measured ones, and 9 of 10 were too high. That misses our mark for the values. In tests, a final mesh 1.6 times as dense moved 9 solution energies by 0.03 eV on average (0.9% of their size, and 0.06 eV at most). Cells of twice the size moved 15 solution energies by 0.05 eV on average (1.4% of their size, and 0.19 eV at most). VASP in our DFT code's place moved 9 solution energies by 0.01 eV on average (0.3% of their size, and 0.03 eV at most).", "host": {"name": "W₂C", "structure": "ε-Fe₂N type, a hexagonal metal with half its octahedral holes filled", "space_group": "P-31m (162)", "r²SCAN lattice constants, Å": [5.226, 5.226, 4.745], "r²SCAN bulk modulus, GPa": 352, "supercell": "108 sites, at least 11.48 Å from their images", "formation energy, eV per atom": {"r²SCAN": -0.03, "PBEsol": -0.08, "RPBE": -0.05, "optB86b-vdW": -0.07, "r²SCAN in VASP": -0.02}, "r²SCAN mean Bader charges, e": {"W": 0.89, "C": -1.78}, "r²SCAN chemical potentials, in eV from the pure elements'": {"W-rich": {"W": 0.0, "C": -0.08}, "C-rich": {"W": -0.04, "C": 0.0}}}, "sites": {"on the W site": {"solution energy, eV": {"against pure W": {"r²SCAN": 1.94, "PBEsol": 1.76, "RPBE": 1.89, "optB86b-vdW": 1.88, "r²SCAN in VASP": 1.95}, "W-rich": {"r²SCAN": 1.94, "PBEsol": 1.74, "RPBE": 1.86, "optB86b-vdW": 1.86, "r²SCAN in VASP": 1.95}, "C-rich": {"r²SCAN": 1.9, "PBEsol": 1.64, "RPBE": 1.81, "optB86b-vdW": 1.78, "r²SCAN in VASP": 1.92}}, "agreement": "r²SCAN, PBEsol, RPBE and optB86b-vdW put its value against pure W from 1.76 to 1.94 eV, a spread of 9% of r²SCAN's value.", "in r²SCAN": {"guest's nearest atoms' distances, Å": {"C": [1.99, 2.0, 2.06], "W": [2.51]}, "guest's Bader charge, e": 1.52, "guest's Bader volume, Å³": 8.4, "guest's moment, μB": 0.0, "relaxation volume, Å³": -2.5, "those distances in the perfect crystal, Å": {"C": [2.1, 2.12, 2.12]}, "guest's distance from the site, Å": 0.43, "largest move of a host atom, Å": 0.23, "strain energy of the fixed cell, eV": 0.01, "atoms around the guest (x y z from it, Å)": "C 1.45 -0.31 -1.33; C -1.00 1.10 -1.33; C -0.97 -1.67 0.71; W 0.72 1.25 2.06; W 2.46 1.24 -0.28; W -0.15 2.75 -0.28; W -1.88 -0.30 2.04; W 0.68 -1.78 2.04; W 0.70 1.22 -2.63; W -2.84 1.27 -0.29; W 2.52 -1.82 -0.29; W 0.75 -1.76 -2.70; W -1.90 -0.23 -2.70; C 1.60 2.77 0.88; W -0.16 -3.36 -0.25; W -2.83 -1.82 -0.25"}}, "on the C site": {"solution energy, eV": {"against pure C": {"r²SCAN": 3.42, "PBEsol": 3.53, "RPBE": 3.41, "optB86b-vdW": 3.48, "r²SCAN in VASP": 3.41}, "W-rich": {"r²SCAN": 3.34, "PBEsol": 3.32, "RPBE": 3.31, "optB86b-vdW": 3.32, "r²SCAN in VASP": 3.34}, "C-rich": {"r²SCAN": 3.42, "PBEsol": 3.53, "RPBE": 3.41, "optB86b-vdW": 3.48, "r²SCAN in VASP": 3.41}}, "agreement": "r²SCAN, PBEsol, RPBE and optB86b-vdW put its value against pure C from 3.41 to 3.53 eV, a spread of 4% of r²SCAN's value.", "in r²SCAN": {"guest's nearest atoms' distances, Å": {"W": [2.28, 2.28, 2.28, 2.61, 2.61, 2.62]}, "guest's Bader charge, e": 0.43, "guest's Bader volume, Å³": 10.8, "guest's moment, μB": 0.0, "relaxation volume, Å³": 11.2, "those distances in the perfect crystal, Å": {"W": [2.1, 2.1, 2.1, 2.1, 2.1, 2.1]}, "guest's distance from the site, Å": 0.89, "largest move of a host atom, Å": 0.56, "strain energy of the fixed cell, eV": 0.1, "atoms around the guest (x y z from it, Å)": "W 1.14 -1.97 -0.15; W -2.27 0.00 -0.15; W 1.14 1.97 -0.15; W 1.66 0.00 2.02; W -0.83 -1.44 2.02; W -0.83 1.44 2.02; W -0.89 -1.54 -2.65; W 1.78 0.00 -2.65; W -0.89 1.54 -2.65; C 0.01 3.07 -1.48; C 2.65 -1.54 -1.48; C -2.66 1.53 -1.48; C 0.01 -3.07 -1.48; C 2.65 1.54 -1.48; C -2.66 -1.53 -1.48; W 3.47 0.00 -0.28; W -1.74 -3.01 -0.28; W -1.74 3.01 -0.28", "each Wyckoff site's energy over the lowest, with the quicker settings, eV": [["1a", 0.0], ["2d", 0.49]]}}, "added, as an interstitial": {"solution energy, eV": {"r²SCAN": 4.13, "PBEsol": 3.87, "RPBE": 4.02, "optB86b-vdW": 3.88, "r²SCAN in VASP": 4.12}, "agreement": "r²SCAN, PBEsol, RPBE and optB86b-vdW put it from 3.87 to 4.13 eV, a spread of 6% of r²SCAN's value.", "in r²SCAN": {"form": "The guest lies off the sites, 1.99 Å from the nearest.", "guest's nearest atoms' distances, Å": {"C": [1.94], "W": [2.39, 2.39, 2.39, 2.44, 2.44, 2.44]}, "guest's Bader charge, e": 0.5, "guest's Bader volume, Å³": 9.9, "guest's moment, μB": 0.0, "relaxation volume, Å³": 12.3, "atoms around the guest (x y z from it, Å)": "C 0.00 0.00 1.94; W 1.05 -1.82 1.12; W -2.10 0.00 1.12; W 1.05 1.82 1.12; W -0.95 1.65 -1.52; W 1.91 0.00 -1.52; W -0.96 -1.65 -1.52; C 0.00 0.00 -2.56; C 0.00 -3.05 -0.22; C -2.64 -1.52 -0.22; C 2.64 -1.52 -0.22; C 2.64 1.53 -0.22; C -2.64 1.53 -0.22; C 0.00 3.05 -0.22", "strain energy of the fixed cell, eV": 0.12}}}, "compared": {"W-rich": {"lowest of these sites": {"r²SCAN": "W site", "PBEsol": "W site", "RPBE": "W site", "optB86b-vdW": "W site", "r²SCAN in VASP": "W site"}, "each route's highest saddle over the guest on its lowest site, eV": {"as an interstitial": {"r²SCAN": 3.44, "PBEsol": 3.43, "RPBE": 3.34, "optB86b-vdW": 3.25, "r²SCAN in VASP": 3.41}, "by W vacancies": {"r²SCAN": 3.17, "PBEsol": 3.85, "RPBE": 3.09, "optB86b-vdW": 3.48, "r²SCAN in VASP": 3.17}}, "lowest of these routes": {"r²SCAN": "by W vacancies", "PBEsol": "as an interstitial", "RPBE": "by W vacancies", "optB86b-vdW": "as an interstitial", "r²SCAN in VASP": "by W vacancies"}}, "C-rich": {"lowest of these sites": {"r²SCAN": "W site", "PBEsol": "W site", "RPBE": "W site", "optB86b-vdW": "W site", "r²SCAN in VASP": "W site"}, "each route's highest saddle over the guest on its lowest site, eV": {"as an interstitial": {"r²SCAN": 3.49, "PBEsol": 3.54, "RPBE": 3.39, "optB86b-vdW": 3.33, "r²SCAN in VASP": 3.44}, "by W vacancies": {"r²SCAN": 3.13, "PBEsol": 3.75, "RPBE": 3.03, "optB86b-vdW": 3.41, "r²SCAN in VASP": 3.14}}, "lowest of these routes": {"r²SCAN": "by W vacancies", "PBEsol": "as an interstitial", "RPBE": "by W vacancies", "optB86b-vdW": "as an interstitial", "r²SCAN in VASP": "by W vacancies"}}}, "run_times": ["r²SCAN relaxation of the perfect supercell, in our DFT code (108 atoms): 67 s on 16 vCPUs (AMD EPYC).", "r²SCAN single points at the full cutoff, on the fine mesh with a search for lower electronic states, and on the coarse mesh, in our DFT code, 8 runs (108 to 109 atoms): 249 to 693 s each on 32 vCPUs (AMD EPYC, AMD EPYC 9755, Intel Xeon).", "single points in PBEsol, RPBE, optB86b-vdW, in our DFT code, 4 runs (108 to 109 atoms): 89 to 491 s each on 8 vCPUs (AMD EPYC, Intel Xeon).", "relaxations of a reference crystal or molecule in each functional, in our DFT code, 8 runs (1 to 9 atoms): 4 to 70 s each on 8 vCPUs (AMD EPYC).", "a search for single sites' forms with the learned potential PET-OMat-S 1.0, which only proposes structures, 2 runs (108 atoms): 110 to 137 s each on 4 vCPUs (AMD EPYC, Intel Xeon).", "r²SCAN relaxations of one site, in our DFT code, 2 runs (108 atoms): 61 to 130 s each on 8 vCPUs (AMD EPYC).", "a search for forms and paths with the learned potential PET-OMat-S 1.0, which only proposes structures, 2 runs (109 atoms): 918 to 3,080 s each on 8 vCPUs (AMD EPYC, Intel Xeon).", "a stretch of the search for the lowest path, which is many r²SCAN relaxations and elastic bands, in our DFT code, 4 runs (109 atoms): 706 to 3,846 s each on 16 vCPUs (AMD EPYC, AMD EPYC 9755, Intel Xeon).", "single points in HSE06, in our DFT code (109 atoms): 41 s on one H100."]}